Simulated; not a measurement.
{"formula": "KEuSiS4", "space_group": "P2_1", "property": "a lanthanide's 4f levels, the gap with them, and whether a valence holds", "method": {"name": "r²SCAN+U on the 4f shell, starting from the crystal as relaxed in r²SCAN", "program": "our DFT code", "settings": {"U": 5, "valence": 3}, "run_in": "r²SCAN+U, with Eu³⁺ and U = 5 eV", "in_general": "The crystal is recalculated, unmoved, with U on the 4f electrons, their spins usually parallel, without spin–orbit coupling or multiplets. Gaps are mostly too narrow: at U = 5 eV, EuO gets 0.3 eV in its measured cell, against 0.9 measured (Steeneken, arXiv:1203.6771), and less if relaxed without U. Trivalent ions' 4f levels lie 1.5 to 2.5 eV too low against anions' states, which widens Ce³⁺'s gaps. Our DFT code or VASP gives the states and their weights on the 4f shell, and our own scripts steer the shell to its valence and read the levels from those weights.", "caveats": ["Against an anion's states this method often puts a trivalent ion's 4f levels 1.5 to 2.5 eV too low, as measured gaps show.", "The ground state's runs didn't search the filling of the open d or f shell, so a state of lower energy, perhaps with a gap, may have been missed.", "The U of 5 eV was chosen here among published values, partly by the measured gaps of the lanthanides' sesquioxides, which may have included this crystal."]}, "caution": "Some of these results are doubtful; see the notes after them.", "values": {"band_gap_with_the_4f_electrons_by_r²SCAN+U_in_eV": 0.22, "position_of_the_highest_filled_4f_level_by_r²SCAN+U_in_eV": -3.9, "position_of_the_lowest_empty_4f_level_by_r²SCAN+U_in_eV": 0.4, "whether_the_4f_shell_keeps_its_valence_in_r²SCAN+U": true}, "structure": {"cell": {"a": 6.569, "b": 6.721, "c": 8.583, "beta": 107.27}, "sites": [["K", "2a", 0.2308, 0, 0.4341], ["Eu", "2a", 0.2665, 0.0304, 0.9449], ["Si", "2a", 0.2822, 0.482, 0.1807], ["S", "2a", 0.0856, 0.4328, 0.9378], ["S", "2a", 0.0894, 0.4787, 0.3373], ["S", "2a", 0.4833, 0.7539, 0.772], ["S", "2a", 0.4654, 0.7469, 0.2064]], "relaxed_in": "r²SCAN", "starting_structure": "a measured one from the Crystallography Open Database"}, "notes_on_the_results": {"notes": ["4f levels: our DFT code calculated the crystal again in r²SCAN+U, with U − J = 5 eV on Eu's 4f electrons, which are in the valence, without spin–orbit coupling and without moving an atom. It started Eu as Eu³⁺, 4f⁶, with all 4f spins parallel.", "The shell keeps that count. Its empty orbitals take 0.36 electrons more, by mixing with the neighbours' states.", "The highest filled 4f level is centred 3.9 eV below the top of the filled states that are less than half 4f, and the lowest empty one 0.4 eV above that top. Against an anion's states this method often puts a trivalent ion's 4f levels 1.5 to 2.5 eV too low, as measured gaps show.", "Band gap with the 4f electrons: 0.22 eV, from states that are 4% 4f to states that are 80% 4f.", "The spin moment on Eu is 6.29 μB, and the net spin moment 6.00 μB per formula unit. By Hund's rules the free ion has an orbital moment too, which is left out here, and which cancels the spin, for J = 0.", "Which orbitals are filled was chosen by a search in PBEsol+U, which doesn't prove that no filling is lower. That search had to be steered to this count, so another valence may be lower."], "on_the_method": {"caveats": ["Which orbitals are filled was chosen by a search in PBEsol+U, which doesn't prove that no filling is lower. That search had to be steered to this count, so another valence may be lower."]}}, "run_times": {"this_calculation": ["Our DFT code, r²SCAN+U ground state and band edges, after a search of 4f occupations in PBEsol+U (14 atoms, 54 k-points, spin-polarised): 4.4 min on 16 vCPUs (AMD EPYC)."]}}